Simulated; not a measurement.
{"formula": "Cu2Al2TeS3", "space_group": "C2", "property": "Seebeck coefficient against doping and temperature", "of": {"carriers": "electrons"}, "method": {"name": "Boltzmann equation at a constant relaxation time, on HSE06's bands with spin–orbit coupling, as our own script fitted them to its levels and r²SCAN's", "program": "The DFT code and BoltzTraP2 26.3.1", "known_error": "In our only tests with gaps over 1 eV in r²SCAN, on three oxides and TiCoSb, whose gaps reach 2.2 eV, it fell short of all 14 measured coefficients, typically by a third."}, "notes": ["BoltzTraP2 interpolated the bands from 342 k-points that symmetry leaves distinct, and misses further points near the edges by about 1 meV.", "Each mass is that of one parabolic band with as many electrons and the same conductivity or Seebeck coefficient.", "The values without an axis are for grains of all orientations side by side. In so low a symmetry the axes are the conductivity's principal ones, which are found anew at each doping and temperature.", "While one sign of carrier conducts, the coefficient depends on how the relaxation time changes with energy, and not on its length. The second set of values has scattering in proportion to the density of states, which in doped crystals missed measurements by more, nearly always falling short, and sometimes had the wrong sign.", "Doping only moves the Fermi level in the static crystal's bands, which is crude at 10²¹ per cm³. Phonon drag and polarons are left out, and whether the crystal can be so doped or so heated isn't calculated.", "The remaining notes are on the crystal's structure and ground state.", "r²SCAN puts Cu's and Ag's filled d levels too high, so such a compound's gap is typically 0.6 to 1.1 eV too narrow, and can close."], "caution": "Some of these results are doubtful; see the notes after them.", "structure": {"cell": {"a": 12.073, "b": 5.477, "c": 5.485, "beta": 116.09}, "sites": [["Cu", "4c", 0.1373, 0, 0.8612], ["Al", "4c", 0.1321, 0.5441, 0.4006], ["Te", "2a", 0, 0.2658, 0], ["S", "2b", 0, 0.7727, 0.5], ["S", "4c", 0.25, 0.2785, 0.7402]], "relaxed_in": "r²SCAN", "starting_structure": "a calculated one from the Open Quantum Materials Database"}, "values": {"net_doping_per_cm3": [1e+18, 1e+19, 1e+20, 1e+21], "seebeck_coefficient_microvolt_per_K": {"300 K": [-328, -148, -46, null], "600 K": [-424, -233, -97, null], "900 K": [-491, -298, -143, null]}, "seebeck_coefficient_with_scattering_by_density_of_states_microvolt_per_K": {"300 K": [-277, -106, -8, null], "600 K": [-364, -176, -30, null], "900 K": [-416, -222, -58, null]}, "seebeck_coefficient_by_axis_microvolt_per_K": {"best conducting": {"300 K": [-328, -148, -46, null], "600 K": [-423, -233, -95, null], "900 K": [-490, -296, -141, null]}, "second": {"300 K": [-329, -149, -46, null], "600 K": [-424, -234, -94, null], "900 K": [-490, -296, -139, null]}, "third": {"300 K": [-328, -147, -48, null], "600 K": [-424, -233, -102, null], "900 K": [-494, -302, -150, null]}}, "conductivity_over_relaxation_time_1e18_per_ohm_m_s": {"300 K": [0.098, 0.95, 8.0, null], "600 K": [0.091, 0.9, 7.8, null], "900 K": [0.085, 0.83, 7.5, null]}, "conductivity_over_relaxation_time_by_axis_1e18_per_ohm_m_s": {"best conducting": {"300 K": [0.1, 1.0, 8.5, null], "600 K": [0.096, 0.95, 8.2, null], "900 K": [0.089, 0.88, 7.8, null]}, "second": {"300 K": [0.099, 0.97, 8.3, null], "600 K": [0.093, 0.92, 8.0, null], "900 K": [0.086, 0.85, 7.5, null]}, "third": {"300 K": [0.091, 0.88, 7.3, null], "600 K": [0.084, 0.83, 7.3, null], "900 K": [0.079, 0.78, 7.1, null]}}, "fermi_level_above_the_conduction_band_bottom_eV": {"300 K": [-0.03, 0.05, 0.25, null], "600 K": [-0.12, 0.01, 0.23, null], "900 K": [-0.24, -0.05, 0.2, null]}, "conductivity_mass_in_electron_masses": {"300 K": [0.29, 0.3, 0.35, null], "600 K": [0.31, 0.31, 0.36, null], "900 K": [0.33, 0.34, 0.38, null]}, "seebeck_mass_in_electron_masses": {"300 K": [0.27, 0.28, 0.34, null], "600 K": [0.29, 0.3, 0.37, null], "900 K": [0.33, 0.33, 0.41, null]}, "highest_power_factor_over_relaxation_time_1e10_W_per_m_K2_s": {"300 K": 2.7, "600 K": 9.9, "900 K": 20}, "doping_at_that_power_factor_per_cm3": {"300 K": 3e+20, "600 K": 4e+20, "900 K": 4e+20}, "seebeck_coefficient_at_that_power_factor_microvolt_per_K": {"300 K": -34, "600 K": -61, "900 K": -87}, "with_a_coefficient_of_at_least_100_microvolt_per_K": {"highest_power_factor_over_relaxation_time_1e10_W_per_m_K2_s": {"300 K": 2.1, "600 K": 7.1, "900 K": 19}, "doping_at_that_power_factor_per_cm3": {"300 K": 1e+19, "600 K": 9e+19, "900 K": 3e+20}, "seebeck_coefficient_at_that_power_factor_microvolt_per_K": {"300 K": -133, "600 K": -100, "900 K": -101}}, "gap_of_these_bands_eV": 2.35}, "ground_state": {"method": "r²SCAN", "program": "dft", "energy_above_hull_meV_per_atom": 46, "magnetic_order": "none"}, "notes_on_the_results": {"notes": ["The bands are r²SCAN's, corrected by a fit to HSE06's own levels at 72 k-points. Near the edges the fit misses a point that is left out of it by about 8 meV, on average.", "The bands have a gap of 2.35 eV, against a gap of 1.61 eV in r²SCAN with spin–orbit coupling.", "Within 0.3 eV of their bottom, the conduction bands have minima at Γ (one valley) and at the zone-boundary point k = (1, 0, 0) (one valley, 0.28 eV higher). Here k is in the reciprocal axes of the conventional cell. Near the valence band's top the fit misses one of HSE06's own levels by 37 meV. Valleys with a barrier of under 15 meV between them count as one.", "A null Seebeck coefficient at one doping is where the Fermi level would lie over 0.5 eV beyond the gap, which wasn't calculated.", "The highest power factor is sought among the dopings of 10¹⁷ to 10²¹ per cm³ that give the coefficient the carriers' own sign, and leave the Fermi level within 0.5 eV of the gap. At 300, 600 and 900 K its coefficient is under 100 μV/K in size, so the carriers' own conduction of heat would leave a poor thermoelectric."]}, "run_times": {"this_property": ["r²SCAN+SOC single point with band energies, 6 runs (8 atoms, 60 k-points): from 8 s (bands at 13 k-points) to 33 s (bands at 144 k-points) on 16 vCPUs (AMD EPYC), summing to 2.0 min.", "Gaussian-process model of a hybrid's correction to the bands, 4 runs: 2 to 4 s each on 4 vCPUs, summing to 11 s.", "HSE06+SOC single point with band energies, 3 runs (8 atoms, 32 k-points, light settings): from 82 s (bands at 18 k-points) to 2.0 min (bands at 23 k-points) on 16 vCPUs (AMD EPYC), summing to 4.8 min.", "BoltzTraP2, band interpolation and Boltzmann transport (8 atoms, 12 bands, 342 irreducible k-points): 10 s on 4 vCPUs (AMD EPYC).", "BoltzTraP2, band interpolation and search for valleys (8 atoms, 12 bands, 342 irreducible k-points): 6 s on 4 vCPUs (AMD EPYC).", "Together these used 1.8 vCPU-hours."]}}